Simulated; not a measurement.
{"formula": "Sc4MgSnC2", "space_group": "P-6m2", "property": "relaxed structure and formation energy", "method": {"name": "r²SCAN", "program": "dft", "known_error": "On alloys and other crystals with few anions or none in our tests, it missed measured formation enthalpies by 0.05 eV per atom and volumes by 1.5% on average. Its competing phases and elements may have used any of our builds. Put on one zero, their energies agreed within 0.13 meV per atom in nine of ten, but about one magnetic run in fifty ended in another state."}, "notes": ["A learned potential took the relaxation's first steps, and DFT finished it. No distortion of lower symmetry was looked for, except any that an order of spins or orbitals brings, so the crystal may be unstable against one.", "The values with spin–orbit coupling rest on a further run, with no atom moved and the spins started along c. All the others leave it out.", "The hull is built from a list of measured and predicted phases of these elements, in the same method. Most of those were relaxed by a learned potential and then loosely by DFT, which in a few left the potential's cell as it was.", "In our tests the cohesive energies of 22 transition metals missed by 0.4 eV per atom on average, and a compound carries its elements' errors in proportion.", "The states at the Fermi level are averaged over about 0.1 eV.", "A label such as Sc1 counts that element's sites, in the structure's order.", "Our list of phases has no other structure of this formula, so none was compared.", "r²SCAN puts grey tin, the reference for Sn, about 0.1 eV per atom too far below white tin, the metal (against the real difference in Mehl et al., arXiv:2010.07168). So a metal's formation energy can be about 0.1 eV too high for each Sn atom, as our fit to measured intermetallics also finds, with a wide scatter. That changes its energy above the hull only where elemental Sn is a competing phase."], "caution": "Some of these results are doubtful; see the notes after them.", "values": {"formation_energy_eV_per_atom": -0.612, "energy_above_hull_meV_per_atom": 98, "cohesive_energy_eV_per_atom": 5.15, "band_gap_eV": 0.0, "states_at_fermi_level_per_eV_per_atom": 0.37, "unenhanced_sommerfeld_coefficient_mJ_per_K2_per_mol_of_atoms": 0.88, "density_g_per_cm3": 3.82, "volume_Å3_per_atom": 18.85, "magnetic_order": "antiferromagnetic", "kind_of_order_is_decided_in_this_method": true, "net_moment_μB_per_formula_unit": 0.0, "formation_energy_with_spin_orbit_eV_per_atom": -0.613, "band_gap_with_spin_orbit_eV": 0.0, "states_at_fermi_level_with_spin_orbit_per_eV_per_atom": 0.37, "dimensions_of_bonding": 3, "is_polar": false, "nearest_neighbours_Å": {"Sc–C": 2.28, "Sc–Sn": 3.16, "Mg–Mg": 3.35}, "neighbours": {"Sc1": "3 C at 2.28 Å, 9 Sc (3 at 3.11 and 6 at 3.35 Å) and 3 Sn at 3.16 Å", "Sc2": "3 C at 2.28 Å, 9 Sc (3 at 3.11 and 6 at 3.35 Å) and 3 Mg at 3.43 Å", "Mg": "6 Mg at 3.35 Å and 6 Sc at 3.43 Å [anticuboctahedron]", "Sn": "6 Sc at 3.16 Å and 6 Sn at 3.35 Å [anticuboctahedron]", "C": "6 Sc at 2.28 Å [CSc₆ octahedron, angles 86 to 94°]"}, "lowest_mixture_of_other_formulas": [{"formula": "Sc3SnC", "space_group": "Pm-3m", "share_of_atoms": 0.625, "formation_energy_eV_per_atom": -0.898, "structure_is_from": "the Materials Project"}, {"formula": "Sc15C19", "space_group": "P4/mnc", "share_of_atoms": 0.137, "formation_energy_eV_per_atom": -0.563, "structure_is_from": "the Materials Project"}, {"formula": "Mg", "share_of_atoms": 0.125}, {"formula": "Sc4C3", "space_group": "I-43d", "share_of_atoms": 0.113, "formation_energy_eV_per_atom": -0.641, "structure_is_from": "the Materials Project"}], "energy_above_that_mixture_meV_per_atom": 98}, "structure": {"cell": {"a": 3.351, "c": 15.513}, "sites": [["Sc", "2g", 0, 0, 0.3393], ["Sc", "2h", "1/3", "2/3", 0.1826], ["Mg", "1a", 0, 0, 0], ["Sn", "1d", "1/3", "2/3", 0.5], ["C", "2i", "2/3", "1/3", 0.2609]], "relaxed_in": "r²SCAN", "before_relaxation": {"source": "a calculated one from the Open Quantum Materials Database", "space_group": "P-6m2", "cell": {"a": 3.349, "c": 15.55}, "sites": [["Sc", "2g", 0, 0, 0.3389], ["Sc", "2h", "1/3", "2/3", 0.1825], ["Mg", "1a", 0, 0, 0], ["Sn", "1d", "1/3", "2/3", 0.5], ["C", "2i", "2/3", "1/3", 0.2598]]}}, "notes_on_the_results": {"notes": ["Through its 3 C, each Sc shares edges with 3 Sc, and corners with 9 Sc (Sc–C–Sc 94 to 180°). That count leaves out Mg and Sn.", "The formation energy is relative to hcp Sc (ferromagnetic in r²SCAN, unlike the real metal; the moments lower that metal by about 40 meV per Sc atom), hcp Mg, grey Sn and graphite.", "Only some starts reach its moments, and DFT often gives such a metal moments that the real one lacks, so this one's may not be real."]}, "run_times": {"relaxation_and_ground_state": ["The learned potential PET-MAD, first guess at the structure, which DFT may not use (8 atoms): 14 s on 4 vCPUs (Intel Xeon).", "r²SCAN single point, 10 runs (8 atoms): from 8 s (363 k-points, light settings) to 76 s (900 k-points, spin-polarised) on 4 vCPUs, summing to 4.5 min.", "r²SCAN single point, 4 runs (spin-polarised): from 17 s (8 atoms, 900 k-points) to 69 s (16 atoms, 288 k-points, light settings) on 16 vCPUs, summing to 2.2 min.", "r²SCAN relaxation, 2 runs (8 atoms, 363 k-points, spin-polarised, 5 steps): 16 to 29 s each on 16 vCPUs (Intel Xeon).", "r²SCAN relaxation (8 atoms, 363 k-points, 4 steps): 25 s on 4 vCPUs (Intel Xeon).", "r²SCAN single point with band energies (8 atoms, 900 k-points, bands at 221 k-points, spin-polarised): 19 s on 16 vCPUs (AMD EPYC).", "r²SCAN single point with density of states (8 atoms, 162 k-points, 1,296-point k-mesh for the density of states, spin-polarised): 25 s on 16 vCPUs (Intel Xeon).", "r²SCAN+SOC single point with density of states (8 atoms, 162 k-points, 1,296-point k-mesh for the density of states): 22 s on 16 vCPUs (Intel Xeon).", "Together these used 86 vCPU-minutes."]}}